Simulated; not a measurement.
{"formula": "Cu6OF11", "space_group": "P1", "property": "effective masses", "method": {"name": "r²SCAN without spin–orbit coupling or phonons, as the bare bands' conductivity masses, averaged over each edge's carriers at 300 K", "program": "The DFT code and BoltzTraP2 26.3.1"}, "notes": ["A carrier's mass is the harmonic mean over directions.", "The distance to the next band is the least at one k-point, among the states within 0.1 eV of the edge.", "A density-of-states mass is that of one band with both spins which would hold as many carriers.", "The moments are held in their order, which a real crystal may have lost at 300 K. Another order, even of nearly the same energy, can halve or double a heavy mass.", "Values are capped at 50 mₑ. A heavier mass is only rough, and the interpolation's noise can make it far too light.", "The calculated cell is nearly 3 copies of a smaller one. That folds the bands, so the next band can be the same one, brought from another wavevector.", "The remaining notes are on the crystal's structure and ground state.", "r²SCAN can choose the wrong magnetic order, or give one to a crystal that really has none."], "caution": "Some of these results are doubtful; see the notes after them.", "values": {"electron_mass_mₑ": 3.5, "electron_masses_by_direction_mₑ": {"at 2° from [110]": 1.4, "at 2° from [1−10]": 8.0, "normal to the ab plane": "over 50"}, "electron_density_of_states_mass_mₑ": 3.6, "effective_density_of_conduction_states_at_300_K_per_cm3": 1.7e+20, "distance_to_the_next_conduction_band_of_its_spin_eV": 0.08, "distance_to_the_conduction_bottom_of_the_other_spin_eV": 0.68, "hole_mass_mₑ": 5.1, "hole_masses_by_direction_mₑ": {"at 8° from [110]": 2.0, "at 10° from [1−10]": 15, "at 5° from c": "over 50"}, "hole_density_of_states_mass_mₑ": 4.3, "effective_density_of_valence_states_at_300_K_per_cm3": 2.2e+20, "distance_to_the_next_valence_band_of_its_spin_eV": 0.12, "distance_to_the_valence_top_of_the_other_spin_eV": 0.08}, "structure": {"cell": {"a": 4.556, "b": 4.553, "c": 9.775, "alpha": 89.25, "beta": 83.42, "gamma": 88.6}, "sites": [["Cu", "1a", 0, 0, 0], ["Cu", "1a", -0.0008, 0.9961, 0.3429], ["Cu", "1a", 0.4613, 0.5301, 0.4944], ["Cu", "1a", 0.4943, 0.495, 0.8278], ["Cu", "1a", 0.5017, 0.4969, 0.1662], ["Cu", "1a", 0.9957, 0.9961, 0.6551], ["O", "1a", 0.1879, 0.8314, 0.498], ["F", "1a", 0.2067, 0.8048, 0.8449], ["F", "1a", 0.2086, 0.8015, 0.1845], ["F", "1a", 0.2635, 0.3248, 0.6472], ["F", "1a", 0.2794, 0.3012, 0.3145], ["F", "1a", 0.2887, 0.2987, 0.9854], ["F", "1a", 0.699, 0.6984, 0.6758], ["F", "1a", 0.6982, 0.7156, 0.344], ["F", "1a", 0.714, 0.6984, 0.0159], ["F", "1a", 0.7583, 0.223, 0.4778], ["F", "1a", 0.7849, 0.1893, 0.8152], ["F", "1a", 0.7992, 0.193, 0.1612]], "relaxed_in": "r²SCAN", "starting_structure": "a calculated one from the Materials Project"}, "ground_state": {"method": "r²SCAN", "program": "dft", "energy_above_hull_meV_per_atom": 39, "magnetic_order": "ferrimagnetic", "kind_of_order_is_decided_in_this_method": false}, "notes_on_the_results": {"notes": ["Electrons: 1.37 mₑ at 2° from [110], 8.04 at 2° from [1−10] and 180 normal to the ab plane, with a harmonic mean of 3.49. Their density-of-states mass, that of one band with both spins which would hold as many carriers as all their valleys do, is 3.59 mₑ. At the edge's own wavevector, the next band of its spin lies 0.16 eV higher. Among the states within 0.1 eV of the edge, that vertical distance falls to about 0.08 eV. The other spin's edge lies about 0.68 eV higher.", "Holes: 1.99 mₑ at 8° from [110], 14.6 at 10° from [1−10] and 62 at 5° from c, with a harmonic mean of 5.11. Their density-of-states mass, that of one band with both spins which would hold as many carriers as all their valleys do, is 4.27 mₑ. At the edge's own wavevector, the next band of its spin lies 0.31 eV lower. Among the states within 0.1 eV of the edge, that vertical distance falls to about 0.12 eV. The other spin's edge lies about 0.08 eV lower.", "The gap of these bands, 0.31 eV, is well under HSE06's, 2.05, but HSE06 can overstate the gaps of such compounds, so either may be the nearer.", "The real crystal may be a metal, without these band edges.", "The remaining notes are on the crystal's structure and ground state.", "The magnetic order is undecided, since the lowest states are too close to rank with confidence.", "Without a U, the gap in r²SCAN of a compound with moments on an open d shell can be several times too narrow."], "on_the_method": {"known_error": "We have no test on magnets or on bands as narrow as its electrons' and holes', whose masses depend strongly on the functional, and whose real carriers often hop as small polarons."}}, "run_times": {"this_property": ["r²SCAN single point with band energies, 5 runs (18 atoms, 192 k-points, spin-polarised): from 46 s (bands at 136 k-points) to 1.8 min (bands at 320 k-points) on 16 vCPUs (AMD EPYC), summing to 6.7 min.", "BoltzTraP2, band interpolation and Boltzmann transport (18 atoms, 9 bands, 662 irreducible k-points): 12 s on 4 vCPUs (Intel Xeon).", "Together these used 1.8 vCPU-hours."]}}